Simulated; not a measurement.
{"material": "amorphous Hf₆₆Al₂₀La₁₄ oxide", "family": "amorphous high-κ oxides", "design": {"base": "Hf", "second": "La", "second_percent": 14, "third": "Al", "third_percent": 20, "fourth": null, "fourth_percent": 0, "nitrogen": 0}, "nominal_atomic_percent": {"Al": 7.07, "Hf": 23.32, "La": 4.95, "O": 64.66}, "method": "One cell of this glass, which learned potentials quenched from the melt and DFT then relaxed. One cell's values scatter about the glass's. Springs kept the hot anions from pairing. So fast a quench leaves more disorder than a real glass has, and the composition may really crystallise or unmix. VASP then calculated the cells in r²SCAN+rVV10 at one k-point, without spin. A cell counts as relaxed if no force is over 0.15 eV/Å. A learned potential proposes how the ions follow a strain or a field, and directions in which it slides are pinned. That can leave one cell's modulus a fifth too high. The moduli are Voigt's averages, an upper bound. Neighbours are counted within 1.32 times the cation's usual distance to its three nearest anions, and their means are over the cations. The mean bond length averages each kind of bond's median. The formation energy is from the elements' crystals and molecules, whose runs had their own cutoff and k-meshes, with no correction. The electrons' responses are plain r²SCAN's. The spectrum is of independent electrons on a finer mesh, with the empty bands raised by HSE06's shift. Tauc's line is fitted where α is 30,000 to 200,000 per cm, and no gap is given where it ends well below the cells' lowest transitions. The index is at 633 nm, from ε∞ in a finite field, with that spectrum's dispersion.", "check_against_measurements": {"summary": "Against measurements on dense films and bulk glasses of oxides and oxynitrides, this method's mean error, and its root-mean-square error in a change, were: density 1% low and 5% (45 cases); Young's modulus 18% low and 21% (29 cases); index 1% high and 3% (34 cases); dielectric constant κ 3% low and 37% (76 cases); Tauc gap 13% low and 23% (31 cases, and 1 with no value). Over amorphous materials of all sorts, they were 1% high and 2% for 50 bond lengths, and 1% high and 13% for 53 coordination numbers. No formation energy or thermal conductivity was compared.", "properties": {"density": {"bar": "met", "least_change_taken_as_resolved": "12%"}, "Young's modulus": {"bar": "missed, with an error in a change of 21% (23% among films), against a bar of 11% and 64% for predicting no change", "least_change_taken_as_resolved": "26%"}, "refractive index": {"bar": "missed, with an error in a change of 4.1% among films, against a bar of 3.5% and 19% for predicting no change", "least_change_taken_as_resolved": "7%"}, "dielectric constant κ": {"bar": "missed, with an error in a change of 37% (45% among films), against a bar of 15% and 90% for predicting no change", "least_change_taken_as_resolved": "57%"}, "Tauc gap": {"bar": "missed, with an error in a change of 23%, against a bar of 9% and 39% for predicting no change", "least_change_taken_as_resolved": "26%"}, "mean bond length": {"bar": "missed, with an error in a change of 2.7% among films, against a bar of 2% and 22% for predicting no change", "least_change_taken_as_resolved": "4%"}, "mean coordination number": {"bar": "missed, with an error in a change of 13% (15% among films), against a bar of 10% and 69% for predicting no change", "least_change_taken_as_resolved": "17%"}}}, "atoms_in_the_cell": {"Al": 7, "Hf": 23, "La": 5, "O": 64}, "density_g_per_cm3": 8.234, "youngs_modulus_gpa": 142.657, "mean_coordination": 6.371, "mean_bond_length_angstrom": 2.162, "formation_energy_ev_per_atom": -3.668, "bulk_modulus_gpa": 134.976, "shear_modulus_gpa": 53.88, "failures": [], "structure_from_the_learned_potential": {"cubic_cell_side_angstrom": 10.717, "positions_angstrom": {"Al": [[8.74, 3.802, 1.252], [0.392, 6.987, 6.311], [8.719, 10.406, 1.391], [1.628, 4.166, 5.659], [6.58, 8.764, 8.687], [8.402, 10.26, 6.72], [9.397, 7.861, 8.611]], "Hf": [[8.997, 8.513, 3.991], [5.407, 1.241, 7.716], [10.59, 6.411, 0.314], [7.317, 6.568, 6.18], [4.589, 9.724, 2.355], [8.882, 1.099, 9.51], [3.109, 0.867, 5.117], [1.682, 9.481, 7.037], [3.674, 3.529, 9.679], [5.007, 3.841, 6.001], [0.804, 2.071, 0.694], [1.219, 9.768, 1.53], [0.311, 4.508, 8.601], [7.61, 7.29, 0.903], [5.79, 6.089, 3.22], [10.418, 0.804, 4.012], [3.636, 10.16, 9.803], [6.091, 1.598, 0.182], [5.664, 9.186, 5.525], [9.49, 5.108, 3.834], [8.903, 3.062, 6.516], [4.525, 6.786, 0.514], [1.099, 1.589, 7.747]], "La": [[7.005, 4.615, 9.221], [3.746, 6.747, 7.316], [1.695, 6.988, 3.348], [7.017, 1.759, 3.962], [3.746, 3.086, 2.649]], "O": [[10.174, 6.333, 2.355], [0.584, 10.519, 8.345], [5.432, 10.116, 8.752], [8.126, 2.647, 0.081], [0.792, 4.884, 4.257], [6.025, 10.057, 3.763], [2.641, 2.925, 0.649], [8.266, 9.435, 8.354], [9.069, 3.987, 8.326], [2.068, 0.22, 0.114], [1.109, 7.843, 0.981], [5.471, 3.55, 10.619], [7.762, 6.632, 3.722], [10.159, 0.181, 0.459], [5.382, 7.186, 4.883], [3.711, 8.556, 0.321], [6.964, 2.893, 6.214], [8.753, 0.713, 2.791], [3.984, 5.634, 9.628], [9.141, 1.136, 7.402], [8.645, 5.416, 0.363], [9.257, 10.261, 5.154], [6.978, 1.75, 8.854], [10.556, 8.341, 7.275], [5.912, 5.378, 6.976], [10.693, 2.211, 9.483], [6.249, 5.745, 1.21], [5.436, 4.261, 4.03], [10.138, 7.083, 4.843], [8.288, 8.823, 2.081], [5.816, 7.991, 7.286], [6.338, 7.641, 10.084], [1.042, 5.493, 6.936], [3.783, 5.973, 2.269], [4.339, 1.482, 9.593], [2.896, 8.75, 8.411], [6.68, 0.033, 6.463], [2.938, 0.727, 7.454], [4.825, 3.27, 7.951], [1.124, 0.393, 5.628], [1.047, 1.026, 2.485], [2.701, 9.118, 2.772], [5.668, 7.942, 2.055], [8.651, 5.018, 5.716], [3.305, 4.915, 5.914], [2.075, 3.294, 8.468], [5.859, 2.124, 2.09], [2.455, 2.756, 4.807], [7.598, 0.093, 0.113], [3.786, 0.793, 3.273], [3.749, 9.682, 5.734], [10.364, 3.293, 1.649], [7.753, 8.506, 5.664], [0.347, 3.146, 6.642], [4.809, 1.775, 5.727], [0.902, 4.795, 10.49], [10.679, 9.425, 3.167], [9.14, 7.928, 10.431], [8.102, 4.033, 2.858], [1.907, 7.754, 5.8], [4.942, 10.695, 0.725], [9.449, 2.445, 4.663], [10.526, 6.457, 8.977], [8.107, 6.791, 7.957]]}}, "structure_relaxed_by_dft": {"cubic_cell_side_angstrom": 10.663, "positions_angstrom": {"Al": [[8.415, 3.999, 1.37], [0.374, 6.959, 6.234], [8.795, 10.497, 1.407], [1.652, 4.18, 5.776], [6.61, 8.588, 8.607], [8.427, 10.087, 6.543], [9.366, 7.824, 8.629]], "Hf": [[9.018, 8.458, 3.883], [5.643, 1.214, 7.659], [10.533, 6.443, 0.364], [7.223, 6.454, 6.28], [4.596, 9.616, 2.268], [9.082, 0.647, 9.246], [3.124, 0.751, 5.106], [1.592, 9.417, 7.093], [3.619, 3.378, 9.572], [4.746, 3.697, 5.943], [0.533, 2.424, 0.733], [1.295, 9.821, 1.488], [0.172, 4.462, 8.558], [7.544, 7.393, 0.994], [6.076, 5.763, 3.135], [10.348, 0.958, 3.935], [3.702, 10.099, 9.713], [6.197, 1.581, 0.153], [5.694, 9.02, 5.435], [9.613, 4.932, 3.759], [8.755, 3.08, 6.498], [4.485, 6.704, 0.551], [0.987, 1.584, 7.648]], "La": [[6.846, 4.671, 9.353], [3.697, 6.687, 7.402], [1.854, 6.888, 3.348], [6.914, 1.594, 4.048], [3.862, 2.989, 2.391]], "O": [[10.487, 6.157, 2.365], [0.294, 10.471, 8.38], [5.509, 10.008, 8.634], [7.817, 2.973, 0.153], [0.903, 4.705, 4.276], [6.01, 9.924, 3.697], [2.454, 2.946, 0.563], [8.282, 9.447, 8.292], [8.871, 4.165, 8.207], [2.185, 0.227, 0.068], [1.109, 7.913, 0.933], [5.189, 3.436, 0.149], [7.932, 6.762, 3.179], [10.23, 0.296, 0.459], [5.72, 6.982, 4.783], [3.718, 8.516, 0.384], [6.83, 2.799, 6.239], [8.745, 0.981, 2.687], [3.955, 5.516, 9.585], [9.171, 1.1, 7.143], [8.599, 5.601, 0.51], [9.118, 10.288, 4.936], [7.204, 1.666, 8.785], [10.399, 8.286, 7.197], [5.806, 5.258, 6.958], [10.491, 2.239, 9.36], [6.224, 5.66, 1.075], [5.324, 4.064, 4.032], [10.186, 6.991, 4.707], [8.233, 8.987, 2.065], [5.752, 7.899, 7.206], [6.245, 7.601, 10.059], [1.0, 5.5, 6.944], [3.793, 5.799, 2.245], [4.453, 1.416, 9.475], [2.778, 8.65, 8.456], [6.722, 10.589, 6.328], [2.728, 0.544, 7.558], [4.823, 3.192, 7.922], [1.08, 0.425, 5.602], [1.039, 1.302, 2.454], [2.706, 9.087, 2.801], [5.632, 7.796, 2.06], [8.553, 5.058, 5.589], [3.263, 5.087, 5.854], [1.98, 3.291, 8.376], [5.93, 1.947, 2.1], [2.696, 2.76, 5.316], [7.729, 0.142, 0.067], [3.769, 0.775, 3.249], [3.795, 9.572, 5.71], [10.009, 3.491, 1.97], [7.849, 8.368, 5.639], [0.242, 3.198, 6.636], [4.827, 1.572, 5.753], [0.55, 4.546, 10.545], [10.59, 9.574, 3.043], [9.132, 8.004, 10.428], [7.711, 4.296, 2.946], [1.885, 7.777, 5.83], [5.068, 10.578, 0.659], [9.366, 2.643, 4.595], [10.499, 6.439, 8.973], [7.917, 6.908, 8.105]]}}, "run_times": ["melt and quench on the learned potential PET-MAD-S 1.6 (with VASP's single points, to correct its pressure), 6 runs (99 to 102 atoms): 3,931 to 10,403 s each on 4 vCPUs (AMD EPYC, Intel Xeon).", "r²SCAN+rVV10 relaxation in VASP, 6 runs (99 to 102 atoms): 362 to 1,245 s each on 16 vCPUs (AMD EPYC, Intel Xeon).", "r²SCAN response to a field in VASP, 4 runs (99 to 102 atoms): 2,077 to 2,662 s each on 16 vCPUs (AMD EPYC, Intel Xeon).", "r²SCAN+rVV10 force constants in VASP, 4 runs (99 to 102 atoms): 774 to 1,088 s each on 16 vCPUs (AMD EPYC, Intel Xeon).", "r²SCAN+rVV10 elastic constants in VASP, 6 runs (99 to 102 atoms): 927 to 2,725 s each on 16 vCPUs (AMD EPYC, Intel Xeon).", "HSE06 levels in VASP, 4 runs (99 to 102 atoms): 178 to 327 s each on 16 vCPUs (AMD EPYC, Intel Xeon).", "r²SCAN optical spectrum in VASP, 4 runs (99 to 102 atoms): 744 to 1,043 s each on 16 vCPUs (AMD EPYC, Intel Xeon)."]}